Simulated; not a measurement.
{"formula": "HfSnGe2O7", "space_group": "C2", "property": "refractive index and optical absorption", "method": {"name": "r²SCAN by independent particles, moved to HSE06's gap, without excitons, local fields, phonons or spin–orbit coupling", "program": "dft", "known_error": "In our tests on 54 crystals with direct gaps over 1.2 eV, it missed the refractive index measured below the gap by 3% on average, while Abbe numbers were about a quarter too high, and absorption near the edge was often only half the measured."}, "notes": ["Coordinates of k are in the reciprocal axes of the conventional cell.", "The remaining notes are on the crystal's structure and ground state.", "The gap in r²SCAN is typically 20 to 30% too narrow, by our tests."], "structure": {"cell": {"a": 7.192, "b": 8.66, "c": 4.863, "beta": 100.42}, "sites": [["Hf", "2a", 0, 0, 0], ["Sn", "2a", 0, 0.4011, 0], ["Ge", "4c", 0.2193, 0.6819, 0.4315], ["O", "2b", 0, 0.6144, 0.5], ["O", "4c", 0.1253, 0.1972, 0.2472], ["O", "4c", 0.1869, 0.8484, 0.2246], ["O", "4c", 0.1981, 0.0314, 0.7528]], "relaxed_in": "r²SCAN", "starting_structure": "a calculated one from the Open Quantum Materials Database"}, "values": {"refractive_index_at_long_wavelengths": 1.99, "electronic_permittivity": 3.97, "refractive_index_at_589_nm": 2.05, "refractive_index_at_589_nm_by_polarisation": {"perpendicular to the ab plane": 2.02, "along b": 2.04, "along a": 2.07}, "birefringence_at_long_wavelengths": 0.053, "birefringence_at_589_nm": 0.054, "abbe_number": 25, "onset_of_direct_absorption_at_1_per_μm_eV": 4.11, "onset_above_band_gap_eV": 0.05, "onset_of_direct_absorption_at_10_per_μm_eV": 4.4, "direct_absorption_at_589_nm_per_μm": 0, "efficiency_of_an_ideal_solar_cell_0.5_μm_thick_by_direct_absorption_percent": 0.0}, "ground_state": {"method": "r²SCAN", "program": "dft", "energy_above_hull_meV_per_atom": 90, "magnetic_order": "none"}, "notes_on_the_results": {"notes": ["Every transition is moved up by 0.75 eV, which makes the least direct gap 4.11 eV, as in HSE06. The band gap in HSE06 is 4.06 eV, and without phonons nothing is absorbed between the two.", "The transition across r²SCAN's least direct gap, at the zone-boundary point k = (0, 0, 0.5), is allowed: its Kane energy 2|p|²/m is 1.15 eV, as a mean over polarisations.", "Some polarisation reaches 1 per μm at 4.11 eV, and at 4.38 eV all of them do, a spread of 0.27 eV. The first polarisation lies nearly perpendicular to the ab plane and the last perpendicular to the bc plane, 84° apart.", "Up to 11 eV, the mean ε₂, smoothed, has peaks of 2.9 at 4.7 eV, 3.7 at 5.7 eV and 5.1 at 7.9 eV.", "The onsets share the error of HSE06's gap. In our tests on crystals other than halides to which it gave 4 to 6 eV, HSE06 missed 14 measured band gaps by 0.4 eV on average, nearly always too narrow, and 28 edges of absorption by as much, either way."]}, "run_times": {"this_property": ["HSE06 single point with band energies (11 atoms, 36 k-points, bands at 8 k-points): 24 s on 16 vCPUs (AMD EPYC).", "r²SCAN single point with independent-particle optics, 2 runs (11 atoms, 120 k-points): 18 s (1 k-point for the optics, 23 empty bands) and 3.3 min (38 empty bands) on 4 vCPUs (AMD EPYC).", "Together these used 21 vCPU-minutes."]}}